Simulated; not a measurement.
{"formula": "LaN", "space_group": "Fm-3m", "property": "Seebeck coefficient against doping and temperature", "of": {"carriers": "holes"}, "method": {"name": "Boltzmann equation at a constant relaxation time, on HSE06's bands with spin–orbit coupling", "program": "The DFT code and BoltzTraP2 26.3.1", "known_error": "In our tests on five undoped semimetals at 300 K, it had the wrong sign in two, and missed the measured coefficients by 8 to 79 μV/K, while it gave another, Fe₂VAl, a false gap of about 1 eV. In later tests with the DFT code on ScAs and WSi₂, whose bands overlap by over 1 eV, it had the right signs, and missed their small coefficients by up to 7 μV/K. In our tests on 16 doped crystals with gaps under 1 eV in r²SCAN, it missed 66 measured coefficients by 20 μV/K in the median, and nine in ten by under 70. Our tests had bands that were fitted to HSE06's levels at fewer k-points."}, "notes": ["The undoped values hang on the gap, and the coefficient above all on the assumption that electrons and holes have the same relaxation time. At 300 K they hold only for a perfect crystal, since a real one's defects can outnumber so few carriers.", "Each mass is that of one parabolic band with as many holes and the same conductivity or Seebeck coefficient. Those are of the holes alone, and count the undoped crystal's own among them.", "While one sign of carrier conducts, the coefficient depends on how the relaxation time changes with energy, and not on its length. The second set of values has scattering in proportion to the density of states, which in doped crystals missed measurements by more, nearly always falling short, and sometimes had the wrong sign.", "Doping only moves the Fermi level in the static crystal's bands, which is crude at 10²¹ per cm³. Phonon drag and polarons are left out, and whether the crystal can be so doped or so heated isn't calculated.", "The remaining notes are on the crystal's structure and ground state.", "A real form can lie above another if it is made at high pressure or temperature. DFT can also misrank two forms, as r²SCAN puts rutile above anatase, and hcp Co above bcc."], "caution": "Some of these results are doubtful; see the notes after them.", "structure": {"cell": {"a": 5.305}, "sites": [["La", "4a", 0, 0, 0], ["N", "4b", 0.5, 0.5, 0.5]], "relaxed_in": "r²SCAN", "starting_structure": "a measured one from the Crystallography Open Database"}, "values": {"net_doping_per_cm3": [1e+18, 1e+19, 1e+20, 1e+21], "seebeck_coefficient_microvolt_per_K": {"300 K": [555, 360, 188, 71], "600 K": [605, 483, 293, 134], "900 K": [-82, 402, 362, 190]}, "seebeck_coefficient_with_scattering_by_density_of_states_microvolt_per_K": {"300 K": [469, 274, 108, 32], "600 K": [347, 386, 202, 66], "900 K": [-362, 19, 257, 102]}, "conductivity_over_relaxation_time_1e18_per_ohm_m_s": {"300 K": [0.046, 0.46, 4.4, 40], "600 K": [0.045, 0.42, 4.1, 38], "900 K": [0.32, 0.47, 3.8, 35]}, "undoped_seebeck_coefficient_microvolt_per_K": {"300 K": -466, "600 K": -241, "900 K": -166}, "undoped_seebeck_coefficient_with_scattering_by_density_of_states_microvolt_per_K": {"300 K": -881, "600 K": -516, "900 K": -378}, "undoped_conductivity_over_relaxation_time_1e18_per_ohm_m_s": {"300 K": 1.2e-05, "600 K": 0.021, "900 K": 0.34}, "undoped_carriers_of_each_sign_per_cm3": {"300 K": 80000000000000.0, "600 K": 1.5e+17, "900 K": 2.6e+18}, "fermi_level_below_the_valence_band_top_eV": {"300 K": [-0.09, -0.03, 0.04, 0.18], "600 K": [-0.26, -0.14, -0.01, 0.16], "900 K": [-0.37, -0.27, -0.09, 0.12]}, "conductivity_mass_in_electron_masses": {"300 K": [0.61, 0.62, 0.64, 0.7], "600 K": [0.67, 0.67, 0.68, 0.74], "900 K": [0.74, 0.74, 0.74, 0.79]}, "seebeck_mass_in_electron_masses": {"300 K": [1.6, 1.6, 1.9, 2.5], "600 K": [2.2, 2.2, 2.2, 2.6], "900 K": [2.6, 2.6, 2.6, 2.9]}, "highest_power_factor_over_relaxation_time_1e10_W_per_m_K2_s": {"300 K": 21, "600 K": 69, "900 K": 130}, "doping_at_that_power_factor_per_cm3": {"300 K": 6e+20, "600 K": 1e+21, "900 K": 1e+21}, "seebeck_coefficient_at_that_power_factor_microvolt_per_K": {"300 K": 95, "600 K": 134, "900 K": 190}, "with_a_coefficient_of_at_least_100_microvolt_per_K": {"highest_power_factor_over_relaxation_time_1e10_W_per_m_K2_s": {"300 K": 21}, "doping_at_that_power_factor_per_cm3": {"300 K": 5e+20}, "seebeck_coefficient_at_that_power_factor_microvolt_per_K": {"300 K": 100}}, "gap_of_these_bands_eV": 0.65}, "ground_state": {"method": "r²SCAN", "program": "dft", "energy_above_hull_meV_per_atom": 12, "magnetic_order": "none"}, "notes_on_the_results": {"notes": ["HSE06's levels were calculated at every k-point. A rough fit to them, from r²SCAN's bands, served only to choose the first of those k-points.", "The bands have a gap of 0.65 eV, against a gap of 0.12 eV in r²SCAN with spin–orbit coupling. HSE06 places f bands only roughly, so these results would be unreliable if the narrow f bands of La lay near a band edge, which this calculation doesn't tell.", "Within 0.3 eV of their top, the valence bands have maxima at X (3 valleys) and at X (3 valleys, 0.06 eV lower). Valleys with a barrier of under 15 meV between them count as one. Where two bands cross, the interpolation can make the crossing look like a valley.", "The sums count the calculated bands' states within 1.2 eV of the band edges, with BoltzTraP2's limit on the Fermi function's argument (fd._FD_XMAX) set to 60. For the second set, our script finds the mean squared velocity at each energy in bins of 0.005 meV, on up to eight randomly shifted k-meshes.", "BoltzTraP2 interpolated the bands from 171 k-points that symmetry leaves distinct, and misses further points near the edges by about 1 meV. As a check, the sums were repeated with those further points in the interpolation, with other random shifts. That changes the given tables of Seebeck coefficients and conductivities by 1% or less, with a coefficient's size taken as at least 86 μV/K and at most 500.", "The undoped crystal's own electrons and holes change the coefficient by 10 μV/K or more up to 10¹⁸ per cm³ at 600 K and up to 10¹⁹ at 900 K, and the second set's often at heavier doping and lower temperature too. Those values, of which some even have their sign reversed, hang on the gap, and on giving electrons and holes the same relaxation time.", "The highest power factor is sought among the dopings of 10¹⁷ to 10²¹ per cm³ that give the coefficient the carriers' own sign, and leave the Fermi level within 0.5 eV of the gap. At 600 and 900 K it is still rising at one of those limits. At 300 K its coefficient is under 100 μV/K in size, so the carriers' own conduction of heat would leave a poor thermoelectric.", "The remaining notes are on the crystal's structure and ground state.", "The crystal lies 12 meV per atom above another structure of this formula, one from our own calculations in space group I4mm.", "In r²SCAN, a gap as narrow as this crystal's is often half the real one, or less."]}, "run_times": {"this_property": ["r²SCAN+SOC single point with band energies, 7 runs (2 atoms, 8×8×8 k-mesh): from 6 s (bands at 16 k-points) to 8 s (bands at 63 k-points) on 4 vCPUs (AMD EPYC), summing to 47 s.", "Gaussian-process model of a hybrid's correction to the bands, 4 runs: 1 to 2 s each on 4 vCPUs (AMD EPYC), summing to 5 s.", "HSE06+SOC single point with band energies, 5 runs (2 atoms, 6×6×6 k-mesh, light settings): from 15 s (bands at 20 k-points) to 60 s (bands at 177 k-points) on 16 vCPUs, summing to 2.3 min.", "BoltzTraP2, band interpolation and Boltzmann transport, 2 runs (2 atoms, 4 bands): 36 s (171 irreducible k-points) and 47 s (195 irreducible k-points) on 4 vCPUs (AMD EPYC).", "BoltzTraP2, band interpolation and search for valleys (2 atoms, 4 bands, 171 irreducible k-points): 33 s on 4 vCPUs (AMD EPYC).", "Together these used 48 vCPU-minutes."]}}